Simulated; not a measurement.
{"formula": "Li2IBr", "space_group": "P3m1", "property": "Bader charges", "method": {"name": "r²SCAN+rVV10, with Bader's analysis of the density", "program": "our DFT code", "known_error": "In our tests on over 100 crystals, our DFT code's and VASP's mean charges of an element differed by 0.01 e in the median, and by about 0.3 e at most, in perchlorates, where our DFT code's match a calculation with all the electrons."}, "notes": ["A Bader charge is not an oxidation state: in a salt it's usually smaller, and in an alloy it also counts how the atoms share the space.", "Our own script averages the atoms' charges, and gives any maximum of the density on a bond between two like atoms of a non-metal or metalloid to those atoms.", "The values leave out spin–orbit coupling.", "The remaining notes are on the crystal's structure and ground state.", "The gap of a halide in r²SCAN+rVV10 is typically 25 to 35% too narrow, by our tests.", "With spin–orbit coupling a gap in r²SCAN+rVV10 is usually too narrow, so it needn't be nearer the real one than the gap without."], "structure": {"cell": {"a": 4.325, "c": 6.963}, "sites": [["Li", "1a", 0, 0, 0], ["Li", "1b", "1/3", "2/3", 0.4524], ["I", "1a", 0, 0, 0.6005], ["Br", "1b", "1/3", "2/3", 0.0937]], "relaxed_in": "r²SCAN+rVV10", "starting_structure": "a calculated one from the Materials Project"}, "values": {"mean_charges_e": {"Li": 0.9, "I": -0.88, "Br": -0.91}, "mean_basin_volumes_Å3": {"Li": 4.0, "I": 56.0, "Br": 47.8}}, "ground_state": {"method": "r²SCAN+rVV10", "program": "our DFT code", "energy_above_hull_meV_per_atom": 19, "magnetic_order": "none"}, "run_times": {"this_property": ["Our DFT code, r²SCAN+rVV10 single point with Bader charges (4 atoms, 450 k-points): 17 s on 4 vCPUs (Intel Xeon)."]}}